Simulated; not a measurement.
{"formula": "RbPaSeS2", "space_group": "P4/mmm", "property": "relaxed structure and formation energy", "method": {"name": "r²SCAN+rVV10", "program": "dft", "known_error": "On compounds of Pa to Cm in our tests, with or without rVV10, it missed over 50 measured formation enthalpies by 0.07 to 0.08 eV per atom and 147 volumes by 2.2% on average. Its competing phases and elements may have used any of our builds. Put on one zero, their energies agreed within 0.13 meV per atom in nine of ten, but about one magnetic run in fifty ended in another state."}, "notes": ["A learned potential took the relaxation's first steps, and DFT finished it. No distortion of lower symmetry was looked for, except any that an order of spins or orbitals brings, so the crystal may be unstable against one.", "The values with spin–orbit coupling rest on a further run, with no atom moved. All the others leave it out. With Pa to Cm we haven't tested the coupling's effect on the formation energy against measurement, and it can differ much between functionals and between programs.", "The hull is built from a list of measured and predicted phases of these elements, in the same method. Most of those were relaxed by a learned potential and then loosely by DFT, which in a few left the potential's cell as it was.", "In our tests the cohesive energies of Th to Cm missed by up to 1 eV per atom.", "Our list of phases has no other structure of this formula, so none was compared.", "Few compounds of Pa have been made, so a missing competing phase is likelier than usual.", "Protactinium has no stable isotope, so this crystal is radioactive.", "The gap in r²SCAN+rVV10 is typically 20 to 30% too narrow, by our tests.", "With spin–orbit coupling a gap in r²SCAN+rVV10 is usually too narrow, so it needn't be nearer the real one than the gap without."], "values": {"formation_energy_eV_per_atom": -1.73, "energy_above_hull_meV_per_atom": 5, "cohesive_energy_eV_per_atom": 5.04, "band_gap_eV": 1.29, "gap_is_direct": true, "least_direct_gap_eV": 1.29, "density_g_per_cm3": 5.08, "volume_Å3_per_atom": 30.04, "magnetic_order": "none", "formation_energy_with_spin_orbit_eV_per_atom": -1.74, "band_gap_with_spin_orbit_eV": 0.97, "least_direct_gap_with_spin_orbit_eV": 0.97, "dimensions_of_bonding": 3, "is_polar": false, "nearest_neighbours_Å": {"Pa–S": 2.61, "Pa–Se": 2.75, "Rb–Se": 3.7}, "neighbours": {"Rb": "4 Se at 3.70 Å and 8 S at 3.79 Å [RbSe₄S₈ cuboctahedron]", "Pa": "4 S at 2.61 Å and 2 Se at 2.75 Å [PaS₄Se₂ octahedron]", "Se": "2 Pa at 2.75 Å (180° apart) and 4 Rb at 3.70 Å", "S": "2 Pa at 2.61 Å (180° apart) and 4 Rb at 3.79 Å"}, "lowest_mixture_of_other_formulas": [{"formula": "RbPaS3", "space_group": "Pm-3m", "share_of_atoms": 0.667, "formation_energy_eV_per_atom": -1.804, "structure_is_from": "OQMD"}, {"formula": "RbPaSe3", "space_group": "Cmcm", "share_of_atoms": 0.333, "formation_energy_eV_per_atom": -1.597, "structure_is_from": "our own calculations"}], "energy_above_that_mixture_meV_per_atom": 5}, "structure": {"cell": {"a": 5.226, "c": 5.499}, "sites": [["Rb", "1a", 0, 0, 0], ["Pa", "1d", 0.5, 0.5, 0.5], ["Se", "1c", 0.5, 0.5, 0], ["S", "2e", 0, 0.5, 0.5]], "relaxed_in": "r²SCAN+rVV10", "before_relaxation": {"source": "a calculated one from the Alexandria database", "space_group": "P4/mmm", "cell": {"a": 5.264, "c": 5.552}, "sites": [["Rb", "1a", 0, 0, 0], ["Pa", "1d", 0.5, 0.5, 0.5], ["Se", "1c", 0.5, 0.5, 0], ["S", "2e", 0, 0.5, 0.5]]}}, "notes_on_the_results": {"notes": ["Through its 2 Se and 4 S, Pa shares corners with 6 Pa (Pa–S/Se–Pa 180°). That count leaves out Rb.", "The formation energy is relative to bcc Rb, tetragonal Pa, trigonal Se and orthorhombic S₈.", "No moments survive from a start with parallel spins.", "The band gap is direct, at A."]}, "run_times": {"relaxation_and_ground_state": ["The learned potential PET-MAD, first guess at the structure, which DFT may not use (5 atoms): 14 s on 4 vCPUs (AMD EPYC).", "r²SCAN+rVV10 single point, 3 runs (5 atoms): from 5 s (36 k-points) to 15 s (250 k-points) on 4 vCPUs (Intel Xeon), summing to 35 s.", "r²SCAN+rVV10 relaxation (5 atoms, 54 k-points, 4 steps): 16 s on 4 vCPUs (Intel Xeon).", "r²SCAN+rVV10 single point with band energies, 2 runs (5 atoms, 54 k-points): 7 s (bands at 58 k-points) and 8 s (bands at 15 k-points) on 4 vCPUs (Intel Xeon).", "r²SCAN+rVV10+SOC single point with band energies (5 atoms, 36 k-points, bands at 10 k-points): 9 s on 4 vCPUs (Intel Xeon).", "r²SCAN+rVV10+SOC single point with band energies (5 atoms, 36 k-points, with a search for the band edges over many further k-points): 6 s on 16 vCPUs (AMD EPYC).", "Together these used 7.5 vCPU-minutes."]}}